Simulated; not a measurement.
{"film": "amorphous Ga₂O₃", "defect": "a proton", "series": "Protons in whole cells of amorphous In–Ga–Zn oxides, from film to film", "method": "Plane-wave PAW DFT in our DFT code, at the one k-point (¼, ¼, ¼) and at the film's own fixed lattice. r²SCAN found the structures, with the middle of a smooth cutoff at 330 eV in the searches and then at 540 eV. HSE06, DD-PBE0 and HISS are single points at those structures, at 510 eV. DD-PBE0 has 1/ε∞ = 0.307 of exact exchange, by the film's calculated ε∞, and HISS is a double range-separated hybrid. An even number of electrons was relaxed without spin, and then tested for a lower magnetic state in r²SCAN, but not in the hybrids. \"HSE06, relaxed\" has each structure converged again in HSE06. The search alone was at the k-point (½, ½, ½). A site is named by the metals about its O in the perfect film. The proton was relaxed from three starts on every O, and from more on the lower ones, with no anneal of the film. The hydride was relaxed in holes throughout the cell, and again about the lowest. A minimum or a hop wasn't kept if its atoms that move over 0.5 Å are 20 or more, and form a chain across the cell, and so join their own images. A glass can relax for good when it's disturbed. So at low or limiting minima the defect was undone and the film relaxed, and any gain of over 0.05 eV was added back there, and at each minimum that is nearer to that film than to the first. That test can miss a gain, so a low site may still owe some of its depth to one. It can also find a gain that a form hadn't taken, which puts that form too high. At −1, H was also searched throughout the cell as a hydroxyl beside two electrons that metals trap, mostly by drawing two metals together as the O between them made way. That search was at (¼, ¼, ¼), and passed over any form whose undoing left the glass itself lower. Each such form has its own correction for images. It had no hops, so how fast it arises is unknown. The table's energies are r²SCAN single points at 540 eV on the search's structures. An O's lowest minimum may also be one that the search for hops came upon, and the low sites were searched hardest. The cell's lowest were relaxed again at 540 eV. A linear fit of ours, of the hybrids' energies to interatomic distances, then picked any further minima of charge +1 that a hybrid might put under the lowest, and up to three of those were converged too. One was passed over if it lay in another relaxed film, or if its own or a neighbour's undoing showed a gain in r²SCAN, or by that fit one of over half its depth in a hybrid. No value is the fit's. A formation energy has the Fermi level at the same method's conduction edge, with the atoms at rest, counts O from ½O₂ and H from ½H₂, and has Kumagai and Oba's correction for a charge's images, as the mean over the cell's converged structures at that charge. The level is the Fermi level at which the lowest forms that were found at the two charges tie, wherever they lie in the cell. It's counted from that edge, so one in the gap is negative. Lengths, charges and harmonic wavenumbers are r²SCAN's. In, Ga and Zn count as bonded to O within 2.65, 2.35 and 2.5 Å, and to H within 2.45, 2.2 and 2.25. A bond to O is broken or made if it passes that by 0.15 Å on both sides.", "film's_making": "The film is modelled by 8 cubic, periodic and stoichiometric cells of 180 atoms, with no surface and no hydrogen of their own. A learned potential cooled each from a melt, at 10 K/ps from 1,900 to 700 K, at no pressure. r²SCAN relaxed the cells to zero pressure, though a cube keeps a shear stress of about 1 GPa, and aged them: it put a vacancy (neutral, and +2) or a proton at each O, or a hydride beside each metal atom, relaxed, undid that and relaxed again, and kept any form that was over 0.04 eV lower with no O–O or metal–metal bond. A wider search can still find lower ones. A sputtered or ALD film isn't made so, and its structure may differ.", "known_errors": "In six cells of different compositions, r²SCAN's search for the proton went on with more starts at every O and about 70% more hops, which lowered the lowest site in one, by 0.06 eV. An anneal by a learned potential, of 32 ps at up to 900 K, then led to a deeper site in two, by 0.12 and 0.18 eV (9 and 15% of the long-range barrier), or in all six, by up to 0.5, if changes that span the cell count. None of those cells was of lowered density. Some of a site's depth in a hybrid may be a gain of the film's that r²SCAN lacks. The remaining tests were of defects at single sites in such films. Forms in five compositions were relaxed again in cells eight times as large, in r²SCAN at the lower cutoff and with no new search. Some bare vacancies then gave their electrons to the band, and fell by 0.4 to 1.5 eV (30% of r²SCAN's gap or more), so the small cell can hold forms that a film wouldn't. They were all three neutral ones whose filled level lay within 0.3 eV of the conduction edge, three of 13 from there to 0.7, and seven of nine at +1 within 0.6, but none of 13 deeper forms. With electrons kept at the defect, 39 levels moved by 0.05 eV (root mean square; 4% of that gap), and 81 formation energies by 0.06, but 20 others, in which more than five atoms move over 0.5 Å, by 0.18 (15%). At the same structures, 16 r²SCAN levels differed in VASP by 0.04 eV, and 40 formation energies by 0.07 (root mean squares; 3 and 5% of the gap). From each method's conduction edge, 29 levels lay on average 0.57 eV higher in r²SCAN than in the RPA with G₀W₀'s edge, and 0.40 higher in HSE06 (19 and 14% of G₀W₀'s gap). DD-PBE0's and HISS's differed from the RPA's by 2 and 5% of it (root mean squares), though their gaps are 17% wider. Those tests were made before the hydroxyl was searched at −1. With about twice the starts its energy stayed within 0.05 eV at 17 of 24 sites, fell at six, by up to 0.3 eV (about 25% of r²SCAN's gap), and rose at one, by 0.4. A site then also starts from the whole cell's other minima, which lowered about one in eight, by a median of 0.3 eV and up to 1.2. Others may be missed by as much. In cells eight times as large, 20 forms with two electrons trapped beside one H were relaxed again too. Five of the nine whose filled level lay over r²SCAN's conduction edge or within 0.3 eV of it gave them to the band, but none of 11 deeper ones. With their electrons kept, their levels moved by 0.05 eV (root mean square; 3% of r²SCAN's gap). With the hydroxyl, 13 r²SCAN levels differed in VASP by 0.02 eV (2% of the gap), and 11 lay on average 0.57 eV over the RPA's, HSE06's 0.36 over, DD-PBE0's 0.04 under and HISS's 0.06 over (19, 12, 1 and 2% of G₀W₀'s gap). The correction for images puts its whole charge at the H, which by a model of two point charges lowers its level by about 0.02 eV.", "lab_check": "We found no measured thermodynamic level or formation energy of this defect in an amorphous film, so those and their trends with composition are unchecked. r²SCAN and HSE06 make H a shallow donor in crystalline ZnO, In₂O₃ and β-Ga₂O₃, as H or muonium is observed to be, while DD-PBE0 and HISS put its (+1/−1) level 0.3 eV under β-Ga₂O₃'s conduction edge. In dense amorphous InGaZnO₄ each method makes the lowest H⁺ stabler than the lowest H⁻ up to the conduction edge, in all eight cells, and in HSE06 no neutral atom was stable at any of 58 sites, as measured carriers and muons imply. A hydroxyl beside two trapped electrons, which was searched after that check, is stabler than the cell's lowest H⁺ at the edge in one of them in DD-PBE0 and HISS, and in none in r²SCAN or HSE06. With no bar set, H⁻'s filled level there (at the 50 or so sites where it stood out from the valence band) was on average 27% shallower in HSE06 than a measured state that grows with H but may be OH's, and 3 to 6% deeper in HISS and DD-PBE0. Five of hydrogen's harmonic wavenumbers in crystalline ZnO and In₂O₃ were 5.3% from measured ones in r²SCAN (root mean square, with the stretches' anharmonicity taken out), which just misses our bar of 5%. HSE06's gap of amorphous InGaZnO₄ is 21% under measured ones, and DD-PBE0's and HISS's are 8 to 9% over.", "cell": {"name": "cell 7", "atoms": "Ga72 O108", "side_Å": 12.8, "film's_density_g/cm³": 5.26, "defects_per_cm³": "5e+20"}, "table_in_r²SCAN": {"columns": "the O and its metals; and at its lowest minimum, H's distances to that O and to the next in Å, the furthest move of an atom of the film in Å, and the energy. Energies are in eV, over the table's lowest.", "rows": ["72 Ga3 0.979 1.78 0.9 0.45", "73 Ga3 1.032 1.50 1.1 0.66", "74 Ga3 0.980 1.95 1.1 0.81", "75 Ga2 0.986 1.82 0.3 0.71", "76 Ga3 1.026 1.60 0.5 0.39", "77 Ga3 0.967 2.13 1.4 0.43", "78 Ga3 0.972 2.36 0.3 0.91", "80 Ga3 0.986 1.74 0.2 0.76", "81 Ga3 0.981 2.30 0.3 1.53", "82 Ga3 1.012 1.62 1.5 0.76", "83 Ga3 0.977 2.03 0.7 0.54", "84 Ga4 0.997 1.65 1.3 0.81", "85 Ga3 0.975 2.57 0.3 0.98", "86 Ga3 1.027 1.50 0.7 0.26", "87 Ga3 1.010 1.62 1.1 0.99", "88 Ga3 0.976 1.91 0.3 1.38", "89 Ga3 1.034 1.52 0.3 0.97", "90 Ga3 0.976 1.84 0.5 0.27", "91 Ga3 1.033 1.51 0.3 1.08", "92 Ga3 1.036 1.46 0.2 1.29", "93 Ga3 0.985 1.81 0.4 0.07", "94 Ga3 0.997 1.75 0.8 0.83", "95 Ga3 0.992 1.70 0.2 0.35", "96 Ga3 1.001 1.69 0.9 0.78", "97 Ga3 0.977 1.94 0.3 0.34", "98 Ga3 0.974 2.14 0.3 0.65", "99 Ga3 1.019 1.52 0.5 0.19", "100 Ga3 0.980 1.97 0.4 1.40", "101 Ga3 0.984 1.73 0.5 0.30", "102 Ga3 1.033 1.56 0.3 0.53", "103 Ga3 1.007 1.64 0.4 0.39", "104 Ga3 0.975 2.46 0.5 1.39", "105 Ga3 0.991 1.81 0.4 1.08", "106 Ga3 1.008 1.67 0.7 1.20", "108 Ga3 0.992 1.78 0.8 1.13", "109 Ga3 0.978 2.03 0.8 1.10", "110 Ga3 1.010 1.49 1.7 0.47", "111 Ga3 0.973 2.22 0.5 0.87", "112 Ga3 0.980 2.01 0.2 0.96", "113 Ga3 1.026 1.56 0.5 1.56", "114 Ga3 0.989 2.12 0.2 1.69", "115 Ga3 0.971 2.05 1.4 0.49", "116 Ga3 0.975 1.83 1.2 0.17", "117 Ga3 0.965 2.71 1.4 0.61", "118 Ga4 0.973 1.91 0.6 1.30", "120 Ga3 0.971 2.55 0.2 1.34", "121 Ga4 0.984 1.86 1.4 0.83", "122 Ga3 1.003 1.74 0.4 1.05", "123 Ga3 0.974 1.97 0.2 1.16", "124 Ga3 0.975 2.03 0.3 1.26", "125 Ga3 1.052 1.39 0.9 0.97", "126 Ga3 0.994 1.67 1.3 0.24", "127 Ga3 0.968 2.61 0.5 0.70", "128 Ga3 0.980 2.10 0.2 1.32", "129 Ga3 1.011 1.53 0.4 0.75", "130 Ga3 0.980 1.85 1.0 1.17", "131 Ga3 0.978 1.89 1.2 0.90", "132 Ga3 1.005 1.59 1.0 0.49", "133 Ga3 1.046 1.41 0.6 0.58", "134 Ga3 1.013 1.69 0.2 0.89", "135 Ga3 0.971 2.05 0.2 0.61", "136 Ga3 1.000 1.68 0.7 0.76", "137 Ga3 0.981 1.98 0.3 0.46", "138 Ga3 0.990 1.91 0.3 1.09", "139 Ga3 0.991 1.70 1.4 0.48", "140 Ga3 0.971 1.98 0.2 0.88", "141 Ga3 0.986 2.04 0.6 1.72", "143 Ga3 1.005 1.62 0.4 0.97", "144 Ga3 1.020 1.67 0.4 1.12", "145 Ga4 0.987 1.75 0.3 2.03", "146 Ga3 1.005 1.60 1.2 0.77", "147 Ga3 0.985 1.88 0.3 0.62", "148 Ga3 0.969 2.42 0.4 0.00", "151 Ga3 0.986 1.88 0.4 1.06", "152 Ga3 0.974 2.08 0.4 0.94", "153 Ga3 1.034 1.45 0.8 0.65", "154 Ga3 0.988 2.08 0.3 1.08", "155 Ga4 0.991 1.70 0.5 1.43", "156 Ga3 1.060 1.45 1.2 0.75", "159 Ga3 1.019 1.52 0.4 1.25", "161 Ga3 1.004 1.57 0.2 0.49", "162 Ga2 1.007 1.53 0.5 0.17", "164 Ga3 0.986 1.87 0.4 0.95", "165 Ga3 1.020 1.61 0.8 0.80", "166 Ga3 0.976 2.39 0.5 1.45", "167 Ga3 0.973 2.14 0.2 0.46", "168 Ga3 0.998 1.70 1.3 0.52", "169 Ga3 0.979 1.79 0.7 0.91", "170 Ga3 0.979 1.97 0.3 0.46", "171 Ga3 1.007 1.54 0.5 1.00", "172 Ga3 1.002 1.65 0.8 1.57", "173 Ga3 0.973 2.32 0.2 1.02", "174 Ga4 1.044 1.45 0.4 1.58", "175 Ga3 1.006 1.60 0.2 0.82", "176 Ga4 0.985 1.76 1.2 0.51", "177 Ga3 0.987 1.86 0.5 1.18", "178 Ga3 0.974 2.57 0.4 1.08", "179 Ga3 1.036 1.62 0.5 0.97"], "mean_eV": 0.86, "standard_deviation_eV": 0.41, "mean_by_metals_eV": {"Ga3": "0.84 at 89 sites", "Ga4": "1.21 at 7 sites"}}, "O_on_which_no_minimum_was_kept": {"Ga3": 10}, "cell's_gap_eV": {"r²SCAN": 2.29, "HSE06": 3.44, "DD-PBE0": 4.74, "HISS": 4.49, "HSE06, relaxed": 3.46}, "lowest_at_charge_+1": [{"site": "O 148 (Ga3)", "its_metals_in_the_perfect_film_(and_how_many_O_each_has)": "Ga at 1.87 Å (4 O), Ga at 1.98 Å (5 O), Ga at 2.07 Å (6 O)", "hydrogen_is": "a hydroxyl", "hydrogen": [{"nearest_O_Å": 0.968, "next_O_Å": 2.42, "between_those_O_Å": 2.74, "nearest_O's_metals": "Ga at 1.92 Å (4 O), Ga at 2.15 Å (5 O)", "Bader_charge_e": 0.57}], "H's_wavenumbers_cm⁻¹": [3706, 1027, 621], "film's_change": {"furthest_move": "O by 0.43 Å", "bonds_broken": "1 Ga–O", "bonds_made": "1 Ga–O"}, "atoms_within_3.5_Å_xyz": "H 0.00 0.00 0.00; O 0.02 -0.32 -0.91; Ga 0.11 -2.22 -0.75; O 2.12 1.15 0.06; O -0.98 0.29 2.25; O 0.47 -2.20 1.05; Ga 1.73 0.72 -1.71; Ga -0.68 -1.56 2.37; Ga -2.56 0.83 1.41; Ga 1.57 2.51 1.11; O -3.11 -0.53 0.27; O 2.33 -0.95 -2.27; O 0.68 1.50 -2.99; O 3.09 -1.50 0.45; O 1.42 1.66 2.70", "formation_energy_eV": {"r²SCAN": -0.47, "HSE06": -0.25, "DD-PBE0": 0.24, "HISS": 0.05, "HSE06, relaxed": -0.22}}, {"site": "O 93 (Ga3)", "its_metals_in_the_perfect_film_(and_how_many_O_each_has)": "Ga at 1.84 Å (4 O), Ga at 1.86 Å (5 O), Ga at 2.13 Å (5 O)", "hydrogen_is": "a hydroxyl", "hydrogen": [{"nearest_O_Å": 0.985, "next_O_Å": 1.81, "between_those_O_Å": 2.72, "nearest_O's_metals": "Ga at 1.87 Å (5 O), Ga at 1.95 Å (5 O)", "Bader_charge_e": 0.63}], "H's_wavenumbers_cm⁻¹": [3341, 1210, 638], "film's_change": {"furthest_move": "Ga by 0.42 Å", "bonds_broken": "1 Ga–O", "bonds_made": "1 Ga–O"}, "atoms_within_3.5_Å_xyz": "H 0.00 0.00 0.00; O -0.98 -0.03 0.01; O 1.63 -0.15 0.77; Ga -1.50 1.18 1.35; O 0.50 1.94 -1.41; Ga -1.98 -1.30 -1.08; Ga 2.01 -1.78 -0.09; O -0.42 0.38 2.70; Ga 0.90 -0.92 2.54; O -0.93 -0.76 -2.60; Ga -0.43 1.03 -2.64; O 0.96 -2.53 1.40; O -1.14 -2.92 -0.65; Ga 3.05 0.96 0.23; O 2.85 -0.12 -1.58; O -2.69 2.09 -0.31; O -0.77 2.90 1.66", "formation_energy_eV": {"r²SCAN": -0.4, "HSE06": -0.16, "DD-PBE0": 0.37, "HISS": 0.24, "HSE06, relaxed": -0.14}}, {"site": "O 93 (Ga3)", "its_metals_in_the_perfect_film_(and_how_many_O_each_has)": "Ga at 1.84 Å (4 O), Ga at 1.86 Å (5 O), Ga at 2.13 Å (5 O)", "hydrogen_is": "a hydroxyl", "hydrogen": [{"nearest_O_Å": 0.981, "next_O_Å": 1.9, "between_those_O_Å": 2.75, "nearest_O's_metals": "Ga at 1.88 Å (4 O), Ga at 1.95 Å (5 O)", "Bader_charge_e": 0.63}], "H's_wavenumbers_cm⁻¹": [3436, 1216, 571], "film's_change": {"furthest_move": "Ga by 0.51 Å", "move_over_0.5_Å": "1 Ga", "bonds_broken": "1 Ga–O"}, "atoms_within_3.5_Å_xyz": "H 0.00 0.00 0.00; O -0.81 -0.42 0.36; O 0.61 1.46 -1.06; O 1.92 -0.47 1.17; Ga -1.33 0.77 1.72; Ga -0.30 0.67 -2.39; Ga -1.84 -1.65 -0.75; O -0.79 -1.12 -2.28; Ga 2.19 -2.01 0.10; O -0.23 -0.02 3.05; O -2.62 1.66 -0.03; O -0.61 2.50 1.97; O 2.90 -0.81 -1.38; Ga 1.13 -1.28 2.84; O -1.02 -3.29 -0.34; Ga 3.27 0.72 0.94; O 1.12 -2.85 1.67", "formation_energy_eV": {"r²SCAN": -0.4, "HSE06": -0.17, "DD-PBE0": 0.34, "HISS": 0.17, "HSE06, relaxed": -0.15}}], "lowest_H⁻_at_charge_−1,_from_163_starts": [{"hydrogen_is": "H on metal", "hydrogen": [{"nearest_O_Å": 2.478, "its_metals": "Ga at 1.57 Å (3 O)", "Bader_charge_e": -0.4}], "H's_wavenumbers_cm⁻¹": [1886, 782, 643], "film's_change": {"furthest_move": "Ga by 0.67 Å", "move_over_0.5_Å": "1 Ga", "bonds_broken": "1 Ga–O", "bonds_made": "1 Ga–O"}, "atoms_within_3.5_Å_xyz": "H 0.00 0.00 0.00; Ga -1.43 -0.44 0.47; Ga 1.94 1.16 0.50; O 0.53 -1.44 -1.94; O 0.67 2.46 0.04; O -0.68 -1.20 2.15; O -2.27 1.24 0.07; O 2.71 -0.09 -0.56; Ga -1.03 2.45 0.77; O 1.87 0.33 2.11; O -2.41 -1.79 -0.35; O -0.97 1.76 2.47; Ga 2.25 -0.53 -2.31; Ga 0.48 0.32 3.30; O 1.06 -3.24 0.36; Ga -0.08 -2.92 1.80", "formation_energy_eV": {"r²SCAN": 0.5, "HSE06": 0.33, "DD-PBE0": -0.21, "HISS": -0.07, "HSE06, relaxed": 0.3}}, {"hydrogen_is": "H on metal", "hydrogen": [{"nearest_O_Å": 2.455, "its_metals": "Ga at 1.61 Å (4 O)", "Bader_charge_e": -0.48}], "H's_wavenumbers_cm⁻¹": [1743, 972, 748], "film's_change": {"furthest_move": "O by 0.48 Å"}, "atoms_within_3.5_Å_xyz": "H 0.00 0.00 0.00; Ga 0.98 0.46 1.20; Ga -1.71 1.25 0.75; O -2.44 -0.24 0.01; O -0.59 1.00 2.17; O 2.38 0.74 -0.13; O -0.35 -2.42 -0.51; Ga 0.86 -1.66 -1.79; O -0.62 2.57 -0.14; O 0.84 -0.01 -2.59; O 1.91 -1.16 1.66; Ga -1.94 -1.95 0.47; Ga 0.83 -2.52 1.02; O -0.79 -1.96 1.97; Ga 2.09 1.22 -1.85; O 2.26 -2.25 -0.71", "formation_energy_eV": {"r²SCAN": 0.54, "HSE06": 0.33, "DD-PBE0": -0.22, "HISS": -0.07, "HSE06, relaxed": 0.3}}], "level_(+1/−1)_with_H⁻_alone_at_−1,_from_the_conduction_edge_eV": {"r²SCAN": 0.49, "HSE06": 0.29, "DD-PBE0": -0.23, "HISS": -0.06, "HSE06, relaxed": 0.26}, "methods_agree_on_its_sign": false, "lowest_hydroxyls_beside_two_trapped_electrons_at_charge_−1,_from_342_starts": [{"hydrogen_is": "a hydroxyl", "hydrogen": [{"nearest_O_Å": 1.015, "next_O_Å": 1.52, "between_those_O_Å": 2.53, "nearest_O's_metals": "Ga at 1.92 Å (5 O), Ga at 2.04 Å (5 O)", "Bader_charge_e": 0.64}], "trapped_electrons": {"of_the_highest_filled_level": "Ga with 3 O has 20% (and gains 0.66 e), Ga with 3 O has 19% (and gains 0.54 e)", "closest_of_those_metals": "Ga–Ga at 2.38 Å, against 3.04 in the perfect film"}, "H's_wavenumbers_cm⁻¹": [2704, 1317, 899], "film's_change": {"furthest_move": "O by 2.71 Å", "move_over_0.5_Å": "4 O and 1 Ga", "bonds_broken": "5 Ga–O", "bonds_made": "4 Ga–O"}, "atoms_within_3.5_Å_xyz": "H 0.00 0.00 0.00; O -0.20 0.65 0.76; O 0.38 -0.88 -1.18; Ga -1.92 0.19 1.49; Ga 1.51 1.66 1.21; O 2.55 0.55 0.16; Ga 2.12 0.02 -1.57; Ga 0.50 -2.70 -0.72; O -2.60 -1.20 0.40; O 0.86 -2.67 1.09; Ga -0.44 -0.13 -3.02; O -0.85 -0.62 2.97; O 1.13 1.02 -2.81; O -2.59 1.86 0.86; O 0.50 3.20 0.80; Ga -0.28 -2.33 2.52; O 1.73 0.95 2.88", "formation_energy_eV": {"r²SCAN": -0.24, "HSE06": -0.52, "DD-PBE0": -1.03, "HISS": -0.85, "HSE06, relaxed": -0.55}, "notes": ["The film doesn't go back once this form is undone, but in r²SCAN stays 0.16 eV over where it began, which could hide a gain of its own."]}, {"hydrogen_is": "a hydroxyl", "hydrogen": [{"nearest_O_Å": 0.976, "next_O_Å": 2.04, "between_those_O_Å": 2.71, "nearest_O's_metals": "Ga at 1.91 Å (4 O), Ga at 2.20 Å (6 O)", "Bader_charge_e": 0.6}], "trapped_electrons": {"of_the_highest_filled_level": "Ga with 3 O has 20% (and gains 0.58 e), Ga with 3 O has 19% (and gains 0.62 e)", "closest_of_those_metals": "Ga–Ga at 2.42 Å, against 3.16 in the perfect film"}, "H's_wavenumbers_cm⁻¹": [3556, 1057, 808], "film's_change": {"furthest_move": "O by 2.17 Å", "move_over_0.5_Å": "7 O and 4 Ga", "bonds_broken": "9 Ga–O", "bonds_made": "6 Ga–O"}, "atoms_within_3.5_Å_xyz": "H 0.00 0.00 0.00; O -0.29 -0.67 -0.65; O 1.90 0.10 0.75; Ga 1.67 -1.62 -0.36; Ga -0.73 0.34 -2.22; O -1.62 -0.65 1.86; O -0.59 2.24 1.11; Ga -2.00 1.06 1.44; O -0.14 2.05 -1.74; Ga -1.13 -2.24 1.01; O 0.69 -2.44 1.06; O -2.39 1.35 -0.40; O 2.51 -0.45 -1.69; Ga 3.00 0.91 -0.51; Ga -1.26 2.90 -0.55; Ga 2.20 -0.04 2.64; O 0.15 -0.82 -3.37", "formation_energy_eV": {"r²SCAN": -0.13, "HSE06": -0.38, "DD-PBE0": -0.92, "HISS": -0.74, "HSE06, relaxed": -0.41}, "notes": ["The film doesn't go back once this form is undone, but in r²SCAN stays 1.55 eV over where it began, which could hide a gain of its own."]}], "that_level_with_the_lower_of_H⁻_and_a_hydroxyl_beside_two_trapped_electrons_eV": {"r²SCAN": 0.12, "HSE06": -0.14, "DD-PBE0": -0.64, "HISS": -0.45, "HSE06, relaxed": -0.16}, "methods_agree_on_that_one's_sign": false, "notes": ["The defect was undone at 57 minima of charge +1, and gains of up to 0.47 eV were added back at 25 of all 312."], "run_times": ["rough r²SCAN relaxations of a search, in our DFT code, 55 runs (181 atoms): 198 to 679 s each on 8 vCPUs (AMD EPYC, Intel Xeon).", "rough r²SCAN relaxations of a search, in our DFT code, 29 runs (180 to 181 atoms): 10 to 59 s each on one H200.", "r²SCAN single points at the search's sites, with the search for lower states, in our DFT code, 5 runs (181 atoms): 16 to 94 s each on one H200.", "r²SCAN single points at the search's sites, with the search for lower states, in our DFT code (181 atoms): 14 s on one H100.", "r²SCAN relaxation and single point, in our DFT code, 9 runs (180 to 181 atoms): 12 to 18 s each on one H200.", "single points in HSE06, DD-PBE0, HISS, with the search for lower states, in our DFT code, 17 runs (180 to 181 atoms): 38 to 54 s each on one H200.", "HSE06 relaxation and single point, in our DFT code, 9 runs (180 to 181 atoms): 19 to 29 s each on one H200.", "single points in r²SCAN, HSE06, DD-PBE0, HISS, with the search for lower states, in our DFT code (180 atoms): 116 s on one H200.", "single points in HSE06, with the search for lower states, in our DFT code (180 atoms): 36 s on one H200.", "the whole cell's rough r²SCAN force constants, by finite differences, in our DFT code, 14 runs (181 atoms): 131 to 168 s each on one H200.", "r²SCAN saddle search and single point, in our DFT code, 8 runs (181 atoms): 11 to 18 s each on one H200.", "HSE06 saddle search and single point, in our DFT code, 8 runs (181 atoms): 22 to 33 s each on one H200.", "the molecule H₂ in each method, in our DFT code (2 atoms): 47 s on one H200.", "r²SCAN saddle search and single point, in our DFT code, 5 runs (181 atoms): 204 to 224 s each on 8 vCPUs (AMD EPYC).", "single points in HSE06, DD-PBE0, HISS, with the search for lower states, in our DFT code, 7 runs (181 atoms): 39 to 51 s each on one H100.", "HSE06 saddle search and single point, in our DFT code, 5 runs (181 atoms): 25 to 35 s each on one H100.", "the whole cell's rough r²SCAN force constants, by finite differences, in our DFT code, 5 runs (181 atoms): 133 to 179 s each on one H100.", "r²SCAN force constants by finite differences, in our DFT code, 8 runs (181 atoms): 11 to 18 s each on one H200.", "rough r²SCAN relaxations of a search, in our DFT code, 91 runs (180 to 181 atoms): 231 to 3,257 s each on 4 vCPUs (AMD EPYC, Intel Xeon).", "r²SCAN relaxation and single point, in our DFT code, 4 runs (180 to 181 atoms): 191 to 347 s each on 8 vCPUs (AMD EPYC, Intel Xeon).", "HSE06 relaxation and single point, in our DFT code, 2 runs (181 atoms): 29 to 32 s each on one H100.", "r²SCAN force constants by finite differences, in our DFT code, 2 runs (181 atoms): 349 to 364 s each on 8 vCPUs (AMD EPYC)."]}